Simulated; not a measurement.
{"formula": "LaBiCu2O2Se2", "space_group": "P4mm", "property": "point defect", "of": {"defect": "La vacancy"}, "method": {"name": "r²SCAN supercell at one k-point, searched from several starting structures in PBEsol, corrected for its size, and set against HSE06's band edges", "program": "VASP 6.6.1, with our DFT code for the band edges and the permittivity, and pydefect 0.10.1 for the correction"}, "notes": ["Charges from +1 to −3 were calculated, in a supercell of 64 atoms whose images lie 11.3 Å apart. There, at one mean-value k-point, away from Γ, VASP relaxed 22 defect structures with PBEsol, and then, with r²SCAN, the best at each charge that the defect held. A relaxation stops, often at its first step in the second functional, once it is predicted to gain under 4 meV more in the first or 8 meV in the second, and that gain is counted. One that runs out of steps may have up to 50 meV left. The size correction (after Kumagai and Oba) uses a static permittivity of 23 to 63 by axis, from our DFT code's perturbation theory with r²SCAN. That functional gives this crystal a direct gap of only 0.48 eV, so the permittivity is a rough one, from a coarse k-mesh that avoids the points of high symmetry.", "At a charge of −1 or above, the vacancy's holes can bond the anions around it in many ways. So further starting structures brought those anions together, or moved one towards the empty site. The most promising new structures, if any, were also relaxed in r²SCAN, and count where it finds them clearly lower. A still lower one isn't ruled out.", "The remaining notes are on the crystal's structure and ground state.", "r²SCAN binds monovalent Cu in oxides too weakly against divalent Cu and the metal, by about 0.1 eV for each Cu atom in our test against measurement. So it makes Cu₂O unstable against CuO and Cu, though the real one is stable.", "The ground state's two gaps alone don't show whether spin–orbit coupling has inverted the bands.", "r²SCAN puts Cu's and Ag's filled d levels too high, so such a compound's gap is typically 0.6 to 1.1 eV too narrow, and can close.", "With spin–orbit coupling a gap in r²SCAN is usually too narrow, unless the bands are inverted, so it needn't be nearer the real one than the gap without."], "caution": "Some of these results are doubtful; see the notes after them.", "structure": {"cell": {"a": 3.994, "c": 8.902}, "sites": [["La", "1a", 0, 0, 0], ["Bi", "1b", 0.5, 0.5, 0.2795], ["Cu", "2c", 0.5, 0, 0.6483], ["O", "2c", 0.5, 0, 0.1498], ["Se", "1a", 0, 0, 0.4843], ["Se", "1b", 0.5, 0.5, 0.8223]], "relaxed_in": "r²SCAN", "starting_structure": "a calculated one from the Open Quantum Materials Database"}, "values": {"host_band_gap_eV": 1.01, "stable_charges": [0, -1, -2, -3], "transition_levels": [{"charges": "0/-1", "above_valence_band_eV": 0.01, "below_conduction_band_eV": 1.0, "kind": "shallow acceptor"}, {"charges": "-1/-2", "above_valence_band_eV": 0.04, "below_conduction_band_eV": 0.97, "kind": "shallow acceptor"}, {"charges": "-2/-3", "above_valence_band_eV": 0.09, "below_conduction_band_eV": 0.92, "kind": "shallow acceptor"}], "formation_energy_with_fermi_level_at_valence_band_top_eV": {"0": 2.58, "-1": 2.59, "-2": 2.63, "-3": 2.72}, "formation_energy_with_fermi_level_in_mid_gap_eV": 1.21, "growth_for_these_energies": {"favours_the_defect": "most", "chemical_potentials_from_elements_at_0_K_eV": {"La": -6.68}, "in_equilibrium_with": ["the phases into which the crystal would decompose, in its place", "solid BiCuOSe from the Materials Project", "solid LaCuOSe from the Materials Project", "solid Cu₃Se₂ from the Materials Project", "solid La₃Bi₅O₁₂ (structure by analogy)", "solid Bi₂O₂Se from the Materials Project"]}, "opposite_growth": {"chemical_potentials_from_elements_at_0_K_eV": {"La": -6.26}, "in_equilibrium_with": ["the phases into which the crystal would decompose, in its place", "elemental Cu", "solid BiCuOSe from the Materials Project", "solid LaCuOSe from the Materials Project", "solid Bi₂O₂Se from the Materials Project", "solid Bi₂Se₃ from the Materials Project"], "adds_to_formation_energy_eV": 0.42}}, "ground_state": {"method": "r²SCAN", "program": "our DFT code", "energy_above_hull_meV_per_atom": 8, "magnetic_order": "none"}, "notes_on_the_results": {"notes": ["Aligned by the mean electrostatic potential, HSE06's valence-band top lies 0.57 eV below r²SCAN's, and its conduction-band bottom 0.03 eV above r²SCAN's, whose gap is 0.41 eV with the supercell's settings. These values leave out spin–orbit coupling, which narrows the ground state's gap by 0.22 eV. Unless it is said below, a deep level stays put while those edges move, so its depth changes by that edge's shift.", "The level (0/−1) is shallow: no deeper state of its hole was found by a search that began in PBEsol, and a hydrogen-like model with a calculated band mass of 1.5 free-electron masses binds it by roughly 0.01 eV. The level (−1/−2) is shallow: no deeper state of its hole was found by a search that began in PBEsol, and a hydrogen-like model with a calculated band mass of 1.5 free-electron masses binds it by roughly 0.041 eV. The level (−2/−3) is shallow: no deeper state of its hole was found by a search that began in PBEsol, and a hydrogen-like model with a calculated band mass of 1.5 free-electron masses binds it by roughly 0.092 eV.", "At a charge of −3, its 4 nearest O (at first 2.40 Å away) move about 0.15 Å outwards.", "These energies put the crystal 8 meV per atom above its competing phases of other formulas, which is within the functional's error, so it is taken as level with them, which narrows the chemical potentials' range or fixes them.", "O₂ is taken as no richer than at 1000 K and 1 bar, and all else is at 0 K. With the Fermi level less than 0.10 eV below the conduction-band bottom its energy is below zero, so it would form until it had pushed the Fermi level back.", "The size correction reaches 1.6 eV, so the energy at a charge of −3 is less sure."], "on_the_method": {"known_error": "This sort of defect wasn't checked systematically, but donors' levels deeper than 0.1 eV were 0.4 eV from measured ones on average, and anion vacancies' 0.6 eV; formation energies were 0.5 eV off for Schottky and Frenkel pairs, nearly all in halides, and a like calculation of neutral oxygen vacancies was 0.8 eV off."}}, "run_times": {"this_property": ["Our DFT code, r²SCAN single point, 2 runs (8 atoms): 7 s (64 k-points) and 7 s (294 k-points) on 4 vCPUs (AMD EPYC).", "Our DFT code, HSE06 single point with band energies (8 atoms, 147 k-points, bands at 1 k-point): 56 s on 16 vCPUs (AMD EPYC).", "Our DFT code, r²SCAN single point with band energies (8 atoms, 128 k-points, bands at 4 k-points): 9 s on 4 vCPUs (AMD EPYC).", "Our DFT code, r²SCAN DFPT permittivity and Born charges with their ground state (8 atoms, 64 k-points): 4.7 min on 4 vCPUs (AMD EPYC).", "Our DFT code, r²SCAN DFPT Γ-point phonons with their ground state (8 atoms, 64 k-points): 21 min on 4 vCPUs (AMD EPYC).", "pydefect, finite-size charge corrections, 22 runs: 2 to 3 s each on 4 vCPUs, summing to 53 s.", "Its runs, timed or not, include those on the perfect crystal, and any on an element, but not those behind its hull of competing phases."]}}